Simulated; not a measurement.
{"material": "amorphous SiO₂/largely crystalline HfO₂ with an oxide layer of 75% Ge and 25% Pr", "family": "dipole layers between amorphous silica and largely crystalline hafnia", "design": {"dopant": "Ge", "codopant": "Pr", "share": 25}, "added_cations_1e14_per_cm2": {"Ge": 5.44, "Pr": 1.81}, "method": "Learned potentials made this structure. NEP89 quenched the two films, and PET-MAD relaxed them, and then, with every mass set to 25 u, melted the middle of the stack at 5000 K, held it at 3200 K for 4.5 ps, cooled it to 1400 K in 9 ps and then to 100 K, and relaxed it. r²SCAN in our DFT code at 500 eV (PAW, Γ point, dipole correction) then relaxed it for up to 12 steps, towards 0.12 eV/Å. Atoms tagged 0 stayed where the potentials put them, and those tagged 2 moved as one body. The undoped stacks' and crystalline oxides' values were calculated beforehand in our DFT code, with the same PAW files. A threshold shift is the vacuum step of a blank, which is the same stack with a layer of HfO₂, less this stack's. The learned potential is poor for open 4f shells, so it melted La in place of Pr, and only the DFT relaxation tells the two apart. There Pr is trivalent, with its 4f electrons held in the core, so their levels are left out of the gap.", "check_against_measurements": "This method missed its check: for six elements, differences between mean shifts were 0.32 V off, where 0.25 was allowed and predicting no change gives 0.44. That supports a large change's direction, and not its size. The other quantities are unchecked. No measured shift was compared for Ge. No measured shift was compared for Pr.", "limits": "There is no silicon channel, gate metal or fixed charge, and the layer was put at the interface by hand. The potentials have no explicit long-range electrostatics. PET-MAD's energies favour large dipoles more than r²SCAN's do, so it probably exaggerates differences between layers. The slab's free faces can set its gap. The melt's height is fixed by an assumed volume for each oxide, which the added thickness mostly repeats.", "note": "This is one small glass. Its step scatters from glass to glass by 0.6 to 1.2 V, depending on the layer, so only the mean of many is a prediction. A state's shares are as our DFT code divides it among the atoms, and another division would give other shares.", "caution": "Some of these results are doubtful; see the notes after them.", "zero_of_the_shifts": "The blank only adds HfO₂ to HfO₂, which should shift nothing, yet its vacuum step lies 0.26 ± 0.05 V from that of the stack with no layer, for an unknown cause. So the zero of these shifts is unsure by about that much, and those from the blank were mostly more negative than the measured ones. This layer's mean shift is negative from the blank and positive from the stack with no layer, so the calculation doesn't show which way it moves a threshold.", "threshold_shift_of_all_cells_V": {"mean": -0.194, "standard_error": 0.071, "cells": 126, "mean_from_the_stack_with_no_layer": 0.079}, "r2SCAN": {"vacuum_step_hafnia_less_silica_eV": -1.557, "slab_gap_eV": 4.343, "highest_filled_state_shares": {"O": 0.95, "Si": 0.0, "Hf": 0.02, "Ge": 0.02, "Pr": 0.01}, "lowest_empty_state_shares": {"O": 0.42, "Si": 0.0, "Hf": 0.52, "Ge": 0.05, "Pr": 0.01}, "threshold_shift_V": 0.205, "largest_force_left_eV_per_angstrom": 0.108, "dopants": {"Ge": {"effective_coordination_number": 4.27, "oxygen_bond_angstrom": 1.785, "share_of_its_oxygens_on_Si": 0.26, "share_of_its_oxygens_on_Hf": 0.52}, "Pr": {"effective_coordination_number": 4.78, "oxygen_bond_angstrom": 2.383, "share_of_its_oxygens_on_Si": 0.18, "share_of_its_oxygens_on_Hf": 0.55}}, "Si_O_Si_bridges": 45, "oxygens_on_one_Si": 6, "O_O_bonds": 0}, "structure_from_the_learned_potentials": {"cell_angstrom": [10.5, 10.5, 29.0], "elements": "O O O O Si O O Si O Si O Si O O O O O Si Si O O Si Si Si O Si O O O Si O O O Si Si O O O Si O Si O O Si O Si O O Si O O O O O Si O O O O O O Si O Si Si O O O Si O O Si O O Hf O O O O O Hf O Hf Hf O O O Hf Hf O Hf Hf O O Hf Hf O O O O O O O O O Hf O O Hf Hf O O O O O O O Hf O O O Hf Hf Hf O Hf Hf O O O Hf O O O Hf O O O Hf O Hf O Hf O O O O O O Ge Pr Ge O O O Ge O O O O O Ge O Ge O Ge Pr", "tags": "11101010110011101010101001111111010100000111000000000001100111001111000111221212221211212222211111112212122121221211212111211122221221122111212211111111111111111111111", "positions_angstrom": [[1.593, 6.109, 12.75], [7.644, 8.261, 9.642], [8.375, 1.975, 9.87], [5.884, 2.443, 5.507], [0.643, 1.915, 11.508], [0.564, 1.267, 5.422], [7.227, 1.826, 12.353], [8.22, 1.629, 8.307], [8.717, 5.952, 9.334], [4.153, 5.0, 10.38], [4.979, 0.571, 7.272], [3.121, 4.092, 7.69], [6.238, 8.688, 11.952], [0.436, 9.32, 9.736], [0.419, 8.133, 12.073], [8.508, 2.124, 5.267], [8.813, 9.457, 11.529], [9.2, 8.319, 5.884], [1.486, 8.249, 9.056], [8.0, 7.351, 5.278], [5.661, 1.066, 9.74], [5.835, 0.018, 8.525], [7.644, 8.327, 11.269], [1.862, 1.843, 8.784], [3.276, 1.653, 5.638], [4.382, 7.772, 9.087], [7.885, 4.18, 11.228], [3.177, 4.896, 9.08], [10.157, 5.444, 11.422], [0.746, 6.643, 11.475], [9.691, 2.46, 12.089], [1.167, 6.861, 9.909], [7.012, 6.582, 7.555], [8.637, 5.568, 10.91], [3.934, 6.487, 6.177], [3.013, 8.535, 9.522], [9.583, 1.3, 7.504], [5.411, 6.386, 5.482], [4.66, 1.943, 6.457], [0.157, 7.94, 5.235], [6.974, 6.236, 5.954], [0.592, 0.322, 11.935], [3.184, 1.817, 9.72], [8.23, 2.598, 11.347], [1.915, 0.639, 7.692], [9.534, 1.0, 5.9], [1.792, 3.168, 7.822], [2.84, 7.321, 5.317], [8.152, 7.243, 8.515], [7.395, 0.229, 8.119], [2.162, 9.77, 5.432], [4.149, 7.168, 7.618], [7.429, 4.682, 5.636], [3.195, 5.057, 6.402], [1.643, 8.293, 5.814], [3.728, 8.594, 13.651], [4.801, 6.53, 10.11], [9.048, 9.944, 5.633], [7.467, 2.858, 7.549], [5.878, 0.002, 13.834], [8.014, 6.812, 11.744], [5.788, 1.442, 13.086], [4.41, 3.12, 7.546], [1.981, 0.748, 6.047], [4.612, 2.08, 10.43], [0.664, 1.903, 9.876], [5.409, 9.018, 8.904], [5.1, 3.641, 10.283], [7.337, 3.072, 5.941], [9.196, 7.953, 7.487], [1.437, 8.235, 7.411], [10.432, 9.483, 11.296], [0.672, 2.566, 16.459], [0.588, 8.662, 20.012], [2.306, 0.57, 23.337], [0.553, 6.969, 23.761], [9.283, 1.084, 18.07], [2.309, 9.817, 21.753], [2.307, 3.547, 18.197], [5.807, 9.824, 21.75], [9.305, 0.572, 23.335], [5.806, 7.298, 21.95], [9.327, 10.184, 19.667], [5.806, 0.574, 23.334], [7.645, 8.741, 20.003], [9.326, 6.386, 18.119], [5.806, 2.047, 21.944], [7.536, 2.245, 18.376], [7.557, 8.411, 22.233], [7.557, 4.529, 23.706], [5.806, 5.824, 23.338], [0.558, 3.157, 22.235], [4.057, 4.528, 23.71], [2.304, 0.985, 18.166], [7.668, 7.564, 18.295], [0.514, 2.191, 18.461], [4.122, 7.1, 16.585], [1.576, 5.834, 16.893], [0.322, 8.073, 16.018], [4.018, 2.928, 16.4], [0.556, 4.527, 23.706], [9.307, 7.292, 21.94], [7.502, 3.489, 20.082], [7.559, 6.971, 23.76], [7.542, 0.755, 19.864], [7.557, 3.161, 22.232], [2.306, 7.29, 21.947], [6.39, 6.179, 17.56], [4.055, 8.409, 22.237], [9.318, 4.938, 19.618], [7.556, 9.779, 23.708], [0.555, 9.776, 23.704], [5.792, 3.551, 18.154], [2.306, 2.04, 21.946], [4.043, 0.68, 19.947], [4.009, 8.637, 20.09], [4.054, 6.97, 23.765], [5.875, 4.88, 19.59], [9.307, 2.043, 21.946], [9.476, 0.038, 15.265], [4.076, 3.506, 20.099], [2.34, 4.813, 19.711], [4.056, 3.16, 22.235], [2.088, 4.033, 16.078], [5.66, 8.593, 18.256], [2.278, 10.019, 19.637], [2.306, 5.82, 23.339], [5.806, 4.576, 21.751], [4.056, 1.72, 23.761], [4.058, 9.778, 23.71], [4.043, 2.154, 18.447], [7.555, 1.721, 23.759], [9.304, 9.82, 21.75], [0.552, 0.722, 19.946], [5.79, 10.136, 19.645], [9.307, 4.57, 21.749], [0.556, 1.718, 23.764], [0.758, 5.997, 19.626], [0.61, 7.373, 18.071], [9.587, 8.977, 18.026], [9.306, 5.823, 23.332], [0.589, 3.493, 20.115], [0.557, 8.406, 22.232], [2.308, 4.569, 21.754], [3.459, 4.849, 11.802], [0.914, 3.853, 14.336], [4.035, 6.047, 19.225], [5.751, 1.024, 18.105], [5.874, 4.921, 15.265], [5.426, 8.813, 13.538], [9.471, 2.24, 15.02], [4.104, 7.686, 18.4], [6.099, 7.542, 14.582], [2.477, 8.445, 18.128], [3.095, 4.951, 14.522], [9.378, 9.091, 16.17], [4.614, 1.576, 11.972], [7.874, 8.253, 16.367], [7.295, 2.592, 16.246], [1.806, 2.829, 12.127], [7.512, 6.024, 19.827], [2.173, 4.38, 13.042], [5.5, 2.568, 14.169], [5.684, 3.253, 15.763], [9.276, 3.56, 18.225], [5.687, 6.504, 15.945], [2.306, 7.299, 14.803]]}, "structure_after_r2SCAN": {"cell_angstrom": [10.5, 10.5, 29.0], "elements": "O O O O Si O O Si O Si O Si O O O O O Si Si O O Si Si Si O Si O O O Si O O O Si Si O O O Si O Si O O Si O Si O O Si O O O O O Si O O O O O O Si O Si Si O O O Si O O Si O O Hf O O O O O Hf O Hf Hf O O O Hf Hf O Hf Hf O O Hf Hf O O O O O O O O O Hf O O Hf Hf O O O O O O O Hf O O O Hf Hf Hf O Hf Hf O O O Hf O O O Hf O O O Hf O Hf O Hf O O O O O O Ge Pr Ge O O O Ge O O O O O Ge O Ge O Ge Pr", "tags": "11101010110011101010101001111111010100000111000000000001100111001111000111221212221211212222211111112212122121221211212111211122221221122111212211111111111111111111111", "positions_angstrom": [[1.945, 6.289, 12.378], [7.71, 8.35, 9.579], [8.451, 2.082, 9.827], [5.884, 2.443, 5.507], [0.736, 2.025, 11.497], [0.564, 1.267, 5.422], [7.302, 1.87, 12.182], [8.22, 1.629, 8.307], [8.72, 5.998, 9.389], [4.328, 4.989, 10.261], [4.979, 0.571, 7.272], [3.121, 4.092, 7.69], [6.376, 9.09, 11.769], [0.586, 9.481, 9.711], [0.573, 8.273, 12.046], [8.508, 2.124, 5.267], [8.969, 9.58, 11.44], [9.2, 8.319, 5.884], [1.514, 8.315, 9.026], [8.0, 7.351, 5.278], [5.654, 1.025, 9.76], [5.835, 0.018, 8.525], [7.748, 8.516, 11.187], [1.862, 1.843, 8.784], [3.276, 1.653, 5.638], [4.423, 7.764, 9.073], [7.962, 4.296, 11.295], [3.216, 4.917, 9.071], [10.163, 5.655, 11.557], [0.798, 6.786, 11.385], [9.776, 2.576, 12.067], [1.013, 6.948, 9.786], [7.012, 6.582, 7.555], [8.652, 5.718, 10.986], [3.934, 6.487, 6.177], [3.04, 8.463, 9.562], [9.583, 1.3, 7.504], [5.411, 6.386, 5.482], [4.66, 1.943, 6.457], [0.157, 7.94, 5.235], [6.974, 6.236, 5.954], [0.745, 0.443, 11.934], [3.198, 1.854, 9.714], [8.318, 2.711, 11.294], [1.915, 0.639, 7.692], [9.534, 1.0, 5.9], [1.792, 3.168, 7.822], [2.84, 7.321, 5.317], [8.152, 7.243, 8.515], [7.395, 0.229, 8.119], [2.162, 9.77, 5.432], [4.149, 7.168, 7.618], [7.429, 4.682, 5.636], [3.195, 5.057, 6.402], [1.643, 8.293, 5.814], [3.93, 8.875, 13.347], [4.937, 6.527, 10.042], [9.048, 9.944, 5.633], [7.467, 2.858, 7.549], [5.934, 0.335, 13.847], [7.995, 6.997, 11.738], [5.898, 1.715, 13.002], [4.41, 3.12, 7.546], [1.981, 0.748, 6.047], [4.657, 2.129, 10.372], [0.679, 1.976, 9.872], [5.424, 9.011, 8.868], [5.252, 3.635, 10.066], [7.337, 3.072, 5.941], [9.196, 7.953, 7.487], [1.437, 8.235, 7.411], [10.582, 9.625, 11.266], [1.182, 2.924, 16.155], [1.017, 9.212, 19.625], [2.763, 1.158, 22.949], [1.011, 7.557, 23.373], [9.722, 1.614, 17.703], [2.767, 10.405, 21.365], [2.734, 4.034, 17.904], [6.264, 10.412, 21.361], [9.762, 1.16, 22.947], [6.264, 7.886, 21.562], [9.764, 10.71, 19.272], [6.263, 1.162, 22.946], [8.092, 9.29, 19.6], [9.759, 6.91, 17.754], [6.263, 2.636, 21.556], [7.987, 2.766, 18.024], [8.015, 8.999, 21.845], [8.014, 5.117, 23.318], [6.263, 6.412, 22.95], [1.015, 3.745, 21.847], [4.515, 5.116, 23.322], [2.767, 1.495, 17.836], [8.093, 8.075, 17.91], [0.962, 2.696, 18.144], [4.48, 7.556, 16.238], [2.007, 6.304, 16.635], [0.738, 8.52, 15.66], [4.404, 3.383, 16.122], [1.014, 5.115, 23.318], [9.764, 7.88, 21.552], [7.949, 4.048, 19.683], [8.017, 7.559, 23.372], [7.987, 1.297, 19.5], [8.014, 3.749, 21.844], [2.764, 7.878, 21.559], [6.783, 6.67, 17.238], [4.512, 8.997, 21.849], [9.763, 5.472, 19.227], [8.014, 10.367, 23.32], [1.012, 10.364, 23.316], [6.24, 4.081, 17.731], [2.764, 2.628, 21.557], [4.504, 1.217, 19.613], [4.468, 9.191, 19.7], [4.512, 7.558, 23.377], [6.323, 5.435, 19.172], [9.765, 2.631, 21.558], [9.875, 0.489, 14.88], [4.548, 4.085, 19.718], [2.775, 5.391, 19.332], [4.513, 3.748, 21.847], [2.479, 4.468, 15.84], [6.089, 9.112, 17.855], [2.732, 10.55, 19.263], [2.763, 6.408, 22.95], [6.263, 5.164, 21.363], [4.513, 2.308, 23.373], [4.515, 10.366, 23.322], [4.48, 2.672, 18.136], [8.013, 2.309, 23.371], [9.761, 10.408, 21.362], [0.991, 1.25, 19.594], [6.238, 10.662, 19.254], [9.765, 5.158, 21.361], [1.014, 2.306, 23.376], [1.186, 6.555, 19.289], [1.03, 7.914, 17.729], [10.009, 9.503, 17.623], [9.763, 6.411, 22.944], [1.015, 4.059, 19.748], [1.015, 8.994, 21.844], [2.766, 5.157, 21.366], [3.756, 4.716, 11.713], [1.137, 4.385, 14.168], [4.469, 6.602, 18.866], [6.194, 1.557, 17.752], [6.262, 5.357, 14.957], [5.604, 9.182, 13.355], [9.874, 2.73, 14.793], [4.524, 8.217, 18.002], [6.442, 7.956, 14.294], [2.903, 8.978, 17.772], [3.424, 5.279, 14.252], [9.793, 9.546, 15.764], [4.658, 1.785, 11.954], [8.312, 8.678, 15.969], [7.727, 3.06, 15.899], [1.86, 2.964, 12.129], [7.957, 6.573, 19.458], [2.406, 4.586, 12.86], [5.804, 2.981, 13.946], [6.08, 3.709, 15.508], [9.736, 4.09, 17.821], [6.035, 6.926, 15.635], [2.534, 7.563, 14.44]]}, "notes_on_the_results": {"known_limit": "Where our DFT code holds a lanthanide's 4f shell in the core, it uses pslibrary's PAW files with an added f projector. That projector was set by agreement with VASP, so a repeat in VASP isn't wholly independent. "}, "run_times": ["melt and quench of 2 cells with the learned potential PET-MAD, 64 runs (167 atoms): 2,354 to 7,652 s each on 4 vCPUs (AMD EPYC, Intel Xeon).", "r²SCAN relaxation in our DFT code, 128 runs (167 atoms): 115 to 1,089 s each on 16 vCPUs (AMD EPYC, Intel Xeon).", "HSE06 single point in our DFT code, 4 runs (167 atoms): 449 to 905 s each on 16 vCPUs (AMD EPYC, Intel Xeon)."]}